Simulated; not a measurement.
{"formula": "CeMnIrSi2", "space_group": "I-4m2", "property": "Mössbauer parameters", "of": {"nucleus": "193Ir"}, "method": {"name": "r²SCAN", "program": "dft", "known_error": "In our tests its isomer shifts missed 7 measured ones by 0.12 mm/s on average, of a range of 2.5, but none was in an alloy."}, "notes": ["The parameters are for atoms at rest. They are calculated with harder PAW data than usual. Velocities are for the γ ray of 73 keV.", "The hyperfine field rests on the calculated magnetic order, leaves out its orbital and dipolar parts, which can be as large, and isn't given as a value. It has hardly been tested at this nucleus, and may be several times off.", "The isomer shift is against Ir metal, from the density at the nucleus by a straight line that is fitted to the measured shifts of 7 sites. So few sites make the known error itself unsure, and five of them are complex ions, which we calculated in salts of our own choice. We have compared this nucleus's splitting with measurement in only one oxide, where they agreed.", "Spin–orbit coupling is left out, which can move the gradients at and beside Ce and Ir. In our tests it moved some heavy elements' by next to nothing, and Bi's in Bi₂Se₃ by over half.", "The remaining notes are on the crystal's structure and ground state.", "r²SCAN leaves the 4f electron of trivalent Ce at the Fermi level, which can make an insulator a metal. A partly filled 4f shell has several states in r²SCAN, and a calculation can end in one that is up to 0.1 eV per atom above the lowest.", "r²SCAN can give a metal moments that are too large, or that the real one lacks, and can choose the wrong order."], "caution": "Some of these results are doubtful; see the notes after them.", "structure": {"cell": {"a": 4.043, "c": 10.429}, "sites": [["Ce", "2a", 0, 0, 0], ["Mn", "2c", 0, 0.5, 0.25], ["Ir", "2d", 0, 0.5, 0.75], ["Si", "4e", 0, 0, 0.382]], "relaxed_in": "r²SCAN", "starting_structure": "a calculated one from the Alexandria database"}, "values": {"sites": {"Ir": {"isomer_shift_mm_per_s": 0.18, "quadrupole_splitting_mm_per_s": null, "contact_hyperfine_field_T": null}}}, "ground_state": {"method": "r²SCAN", "program": "dft", "energy_above_hull_meV_per_atom": 0, "magnetic_order": "antiferromagnetic"}, "notes_on_the_results": {"notes": ["At Ir the quadrupole splitting comes out as 0.45 mm/s in size. That isn't given as a value, since a coarser mesh of k-points changes it by 0.23 mm/s.", "At Ir the calculation gives a contact hyperfine field of size 7.9 T.", "The remaining notes are on the crystal's structure and ground state.", "In its magnetic order, a distortion strains the crystal by up to 0.2%, which is averaged out in the structure that is given."]}, "run_times": {"this_property": ["r²SCAN single point with electric field gradients, 2 runs (10 atoms, spin-polarised, 800 eV cutoff): 11 min (1,152 k-points) and 25 min (2,304 k-points) on 16 vCPUs (Intel Xeon)."]}}